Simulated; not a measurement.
{"formula": "Sr2PdGa", "space_group": "R3m", "property": "electric field gradients and quadrupole couplings", "method": {"name": "r²SCAN+rVV10", "program": "our DFT code", "known_error": "In our tests on 74 crystals, 83 quadrupole couplings of various elements lay typically 10% from the measured ones, and within 25% four times in five, though small ones can be far off."}, "notes": ["The gradients are for atoms at rest. Vzz is the tensor's principal value of largest size. A coupling is the size of eQVzz/h, for the isotope's tabulated quadrupole moment Q (Stone, IAEA, INDC(NDS)-0833, 2021). A site's number counts its element's sites in the structure's order.", "The gradient at Pd is what is left of large parts that cancel. In our repeats of gradients over 0.3 × 10²¹ V/m² that passed our other checks, our DFT code's and VASP's sizes differed by over a quarter at 3 of 36 sites of Pd and 12 of 55 of Pt."], "caution": "Some of these results are doubtful; see the notes after them.", "values": {"sites": {"Sr1": {"Vzz_1e21_V_per_m2": -0.48, "asymmetry": 0.0, "isotope": "87Sr", "quadrupole_coupling_size_MHz": 3.57, "highest_NQR_line_MHz": 0.595}, "Sr2": {"Vzz_1e21_V_per_m2": -0.08, "asymmetry": 0.0, "isotope": "87Sr", "quadrupole_coupling_size_MHz": 0.59, "highest_NQR_line_MHz": 0.098}, "Pd": {"Vzz_1e21_V_per_m2": 7.68, "asymmetry": 0.0, "isotope": "105Pd", "quadrupole_coupling_size_MHz": 123, "highest_NQR_line_MHz": 36.8}, "Ga": {"Vzz_1e21_V_per_m2": 7.91, "asymmetry": 0.0, "Vzz_axis": "along c", "isotope": "69Ga", "quadrupole_coupling_size_MHz": 32.7, "highest_NQR_line_MHz": 16.3}}}, "structure": {"cell": {"a": 4.409, "c": 23.736}, "sites": [["Sr", "3a", 0, 0, 0], ["Sr", "3a", 0, 0, 0.1726], ["Pd", "3a", 0, 0, 0.4183], ["Ga", "3a", 0, 0, 0.7533]], "relaxed_in": "r²SCAN+rVV10", "starting_structure": "a calculated one from the Alexandria database"}, "ground_state": {"method": "r²SCAN+rVV10", "program": "our DFT code", "energy_above_hull_meV_per_atom": 24, "magnetic_order": "none"}, "notes_on_the_results": {"notes": ["By Löwdin's projections, Ga's p orbital along the axis of Vzz holds 0.82 electrons, and the two across it 0.78 each on average. These counts move charge from anions to cations, so they compare only between sites with like neighbours, and to about 0.03 electron. In our tests an imbalance of under 0.2 electron followed the gradient poorly.", "At Sr1, Sr2 and Pd, a coarser mesh of k-points may change the gradient by up to a quarter, or by 0.04 × 10²¹ V/m² where it is small.", "The remaining notes are on the crystal's structure and ground state.", "No moments are counted, by the atomic spheres and the net moment, but the run that gives the ground state's energy is spin-polarised, which the real crystal may not be. Its spin density's absolute value adds up to 0.14 μB per atom. Other results here may be for a state without spin."]}, "run_times": {"this_property": ["Our DFT code, r²SCAN+rVV10 single point with electric field gradients, 2 runs (4 atoms): 15 s (3,200 k-points) and 25 s (8,788 k-points) on 16 vCPUs (AMD EPYC).", "Our DFT code, r²SCAN+rVV10 single point, 2 runs (4 atoms, 1,728 k-points, spin-polarised): 92 s to 1.7 min each on 16 vCPUs (AMD EPYC).", "Together these used 62 vCPU-minutes."]}}